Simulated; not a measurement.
{"formula": "KMoO2(PO4)", "space_group": "Fddd", "property": "refractive index and optical absorption", "method": {"name": "r²SCAN by independent particles, moved to HSE06's gap, without excitons, local fields, phonons or spin–orbit coupling", "program": "dft", "known_error": "In our tests on 54 crystals with direct gaps over 1.2 eV, it missed the refractive index measured below the gap by 3% on average, while Abbe numbers were about a quarter too high, and absorption near the edge was often only half the measured."}, "notes": ["The onsets share the error of HSE06's gap. In our tests on 35 oxides of early transition metals to which it gave over 4 eV, HSE06's gap was always wider than the measured one, mostly an edge of absorption, by 1.0 eV on average.", "The remaining notes are on the crystal's structure and ground state.", "In a wide-gap oxide of Ti, V, Nb, Ta, Mo or W, the gap in r²SCAN is typically 0 to 15% below the measured edge of absorption, by our tests."], "structure": {"origin_choice": 2, "cell": {"a": 11.142, "b": 12.373, "c": 15.503}, "sites": [["K", "16e", 0.3444, 0.125, 0.125], ["Mo", "16f", 0.125, 0.4029, 0.125], ["P", "16g", 0.125, 0.125, 0.4908], ["O", "32h", 0.0337, 0.0683, 0.4294], ["O", "32h", 0.0627, 0.0387, 0.7061], ["O", "32h", 0.0781, 0.3158, 0.2027]], "relaxed_in": "r²SCAN", "starting_structure": "a calculated one from the Materials Project"}, "values": {"refractive_index_at_long_wavelengths": 1.8, "electronic_permittivity": 3.22, "refractive_index_at_589_nm": 1.83, "refractive_index_at_589_nm_by_polarisation": {"along a": 1.78, "along b": 1.8, "along c": 1.92}, "birefringence_at_long_wavelengths": 0.127, "birefringence_at_589_nm": 0.138, "abbe_number": 29, "onset_of_direct_absorption_at_1_per_μm_eV": 4.55, "onset_above_band_gap_eV": 0.17, "onset_of_direct_absorption_at_10_per_μm_eV": 5.04, "direct_absorption_at_589_nm_per_μm": 0, "efficiency_of_an_ideal_solar_cell_0.5_μm_thick_by_direct_absorption_percent": 0.0}, "ground_state": {"method": "r²SCAN", "program": "dft", "energy_above_hull_meV_per_atom": 0, "magnetic_order": "none"}, "notes_on_the_results": {"notes": ["Every transition is moved up by 1.22 eV, which makes the least direct gap 4.38 eV, as in HSE06. That is also its band gap.", "The transition across r²SCAN's least direct gap, at Γ, is forbidden or nearly so: its Kane energy 2|p|²/m is under 0.01 eV. The first transition at that point whose mean Kane energy is 1 eV or more lies 1.97 eV higher.", "Some polarisation reaches 1 per μm at 4.54 eV, and at 4.93 eV all of them do, a spread of 0.39 eV. By axis, it is first reached at 4.54 eV along a, 4.93 eV along b and 4.59 eV along c. In between, the strongest absorption falls back to 1.7 per μm, at 4.73 eV.", "Up to 11 eV, the mean ε₂, smoothed, has peaks of 2.8 at 5.5 eV, 4.6 at 6.5 eV, 2.4 at 8.7 eV and 2.9 at 10.0 eV."]}, "run_times": {"this_property": ["HSE06 single point with band energies (36 atoms, 16 k-points, bands at 1 k-point): 46 s on 16 vCPUs (AMD EPYC).", "r²SCAN single point with independent-particle optics, 2 runs (36 atoms, 32 k-points): 51 s (1 k-point for the optics, 78 empty bands) and 14 min (132 empty bands) on 4 vCPUs (AMD EPYC).", "Together these used 73 vCPU-minutes."]}}